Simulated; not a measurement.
{"formula": "FrK2TaPo4", "space_group": "I-42m", "property": "orbital make-up of the electronic states", "method": {"name": "r²SCAN+rVV10, with Löwdin's projections of the states", "program": "our DFT code", "known_error": "In our tests on 61 crystals, our DFT code and VASP agreed within 0.05 eV on a centre and 1 point on a share nine times in ten, but another choice of orbitals often changes a share by 10 to 60% of itself, and typically moves a centre by 0.1 eV, or by 0.3 for an early metal's d and 0.7 for a metal's p."}, "notes": ["Our DFT code projects the states on free atoms' orbitals, made orthogonal by Löwdin's method, and our own script averages over energy, so counts and shares are approximate.", "A shell's centre is the mean energy of the middle 80% of its filled states, over all its element's atoms, and its marks are the means around their 10% and 90% points. Its count includes its share of the bonds, so a formally empty shell has one too.", "Energies are from the valence-band top, and states are counted down to −17 eV. A shell may have gaps between its marks, so its centre is a mean and needn't be a level. Weight in a distant band can pull a mark far out, and the centre too.", "The shares of the highest filled and the lowest empty state are means over any states that are degenerate with them. Those within 0.3 eV can differ, since a flatter band nearby can outweigh that state.", "The rest of the states lies in shells that aren't named, such as most elements' outer s, or in no orbital, as between the atoms. Most metals' empty p shells aren't projected on, so their neighbours' counts and shares take in part of that weight.", "These states are calculated without spin–orbit coupling, which would split Po 6p and Ta 5d, and could mix or swap the make-up of the band edges.", "The remaining notes are on the crystal's structure and ground state.", "One compound that might be among its lowest competing phases, Ta₂₁Po₁₃ (structure by analogy, space group P6mm, with 136 atoms in its primitive cell), went uncalculated, so the energy above the hull may be too low.", "Nearly all the compounds of Fr and Po from which the hull is built are copies of like elements' compounds, so a missing competing phase is likelier than usual.", "The ground state's two gaps alone don't show whether spin–orbit coupling has inverted the bands.", "Without spin–orbit coupling, the gap in r²SCAN+rVV10 of a compound of Pb, Bi or Po can be far wider than the real one, as it is in PbTe and Bi₂Te₃.", "With spin–orbit coupling a gap in r²SCAN+rVV10 is usually too narrow, unless the bands are inverted, so it needn't be nearer the real one than the gap without."], "values": {"filled_shells": {"K 3p": {"electrons_per_atom": 6.0, "centre_eV": -14.27, "lower_mark_eV": -14.3, "upper_mark_eV": -14.2}, "Ta 5d": {"electrons_per_atom": 3.7, "centre_eV": -1.86, "lower_mark_eV": -4.6, "upper_mark_eV": -1.3}, "Po 6p": {"electrons_per_atom": 4.7, "centre_eV": -1.49, "lower_mark_eV": -2.7, "upper_mark_eV": -0.5}}, "shares_within_0.3_eV_of_the_valence_band_top_percent": {"Po 6p": 96, "Ta 5d": 2, "the rest": 3}, "shares_within_0.3_eV_of_the_conduction_band_bottom_percent": {"Ta 5d": 66, "Po 6p": 15, "the rest": 19}, "shares_of_the_highest_filled_state_percent": {"Po 6p": 99, "the rest": 1}, "shares_of_the_lowest_empty_state_percent": {"Ta 5d": 72, "Po 6p": 7, "the rest": 21}}, "structure": {"cell": {"a": 8.624, "c": 9.443}, "sites": [["Fr", "2a", 0, 0, 0], ["K", "4c", 0, 0.5, 0], ["Ta", "2b", 0, 0, 0.5], ["Po", "8i", 0.1815, 0.1815, 0.3342]], "relaxed_in": "r²SCAN+rVV10", "starting_structure": "a guess, made by putting other elements into another crystal's structure, with its cell estimated from like compounds, by learned potentials and a fit to DFT's volumes"}, "ground_state": {"method": "r²SCAN+rVV10", "program": "our DFT code", "energy_above_hull_meV_per_atom": 27, "magnetic_order": "none"}, "notes_on_the_results": {"notes": ["The highest energy at which K 3p holds most of the states is −14.17 eV, and the next band begins 1.70 eV above that."]}, "run_times": {"this_property": ["Our DFT code, r²SCAN+rVV10 single point with density of states (8 atoms, 4×4×4 k-mesh, 9×9×9 k-mesh for the density of states): 56 s on 16 vCPUs (Intel Xeon)."]}}